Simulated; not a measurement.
{"what": "the P 2p, O 1s and Si 2p XPS lines at a defect", "defect": "a dangling bond on Si, backed by two O and one Si", "passivant": "P in place of the Si", "place": "1.4 Å into the amorphous SiO₂ from interface 1, strained Si₀.₇₅Ge₀.₂₅(110) under SiO₂", "stack": "SiO₂ on strained Si₀.₇₅Ge₀.₂₅(110)", "series": ["XPS lines: one dangling bond's passivants (at H123, a dangling bond on Si, backed by two O and one Si) in a stack of SiO₂ on strained Si₀.₇₅Ge₀.₂₅(110), by the passivant", "XPS lines: P in place of the Si on the dangling bonds in a stack of SiO₂ on strained Si₀.₇₅Ge₀.₂₅(110)", "XPS lines: P in place of the X (X is the site's own atom), at the dangling bond that H123 leaves in a stack of SiO₂ on Si(110), and in stacks of the same bonding, by the channel's share of Ge"], "model": "The clean cell has 231 atoms and is 10.9 × 11.5 Å in the plane. It repeats 19 Å of Si₀.₇₅Ge₀.₂₅ and 12 Å of amorphous SiO₂, with no vacuum. In the plane the Si₀.₇₅Ge₀.₂₅ has r²SCAN's lattice constant of Si (a = 5.444 Å). The alloy has its share of Ge in each plane, at random, but its atoms that bond to the film's anions are all Si, and so are those that bear H. Its band edges are those of a 16-atom cell, which in r²SCAN lay within 0.06 eV (about 10% of the gap) of the mean of six random 64-atom ones. The film is one small, fully bonded network of about 2.3 g/cm³, which stands in for the glass. The channel's atoms with one, two and three bonds to O number 10, 1 and 0 at interface 1, and 10, 0 and 0 at interface 2. The cell has the bonds of a model of SiO₂ on Si(110). That is one of 48 networks that were annealed by switching bonds under a model of springs, with six H atoms on chosen sorts of site. The learned potential PET-MAD relaxed the lowest, and r²SCAN chose among eight for a low energy, a clean gap, a small field in the channel and a usual density. The cell was aged until 47 anneals and pushes with PET-MAD proposed nothing that r²SCAN put 0.01 eV lower. r²SCAN then relaxed its atoms and its period. A real interface has many local structures, and this is only one.", "method": "XPS binding energies by ΔSCF in VASP 6.6.1, with plane waves to 420 eV and PAW potentials, in the screened hybrid HSE06, the meta-GGA r²SCAN and the GGA PBEsol, each self-consistent. A binding energy is the total energy with one core electron taken from one atom, less the ground state's, with the atoms held. The valence electrons relax about the hole. The hole is spherical and has no spin, and the other core electrons are frozen, so there are no multiplets, spin–orbit splittings, satellites or widths. The structures were relaxed beforehand in our DFT code's HSE06. The runs have the one k-point (¼, ¼, ¼). The electron leaves the cell, and the hole's periodic images are removed by this study's own solution of Komsa and Pasquarello's model, with the layers' calculated optical permittivities. That leaves a lone hole at its nearest interface, with the thick layer on each side going on for ever, and with any layer of under 8.5 Å between them as it is. No layer has free carriers. The defect has the lowest form that a search found near its site, from starts that were built by rule or proposed by learned potentials. It's named as it was built, and its bonds show what it became. Only a few of the added and near atoms have a hole. Most near ones were picked for a bond to an added atom or for the largest change of their potential in our DFT code, so they aren't typical. Each charge has the spin that a search for lower electronic states found in our DFT code, and keeps it with the hole. Of the charges that stayed at the defect, those given are up to three that HSE06 has lowest as the Fermi level crosses the gap of Si₀.₇₅Ge₀.₂₅, with the one at its top, and the neutral one of a bare O vacancy. None under −4 was tried, and those over +4 only for some impurities and added protons. The defect's own images are removed by that model too, with static permittivities, and its cell is lined up with the clean stack at the far atoms. The PAW files are Ge_d_GW, H, O, P_GW and Si_GW. VASP's warning from BRMIX comes once, as a charged cell's run starts from neutral atoms' densities, and is harmless there. Where mixing didn't settle, a run went on by direct minimisation, and any error from FEXCP is that first try's.", "known_errors": "Against measurements, this study's HSE06 values (r²SCAN's at metals) were off on average by 0.32 eV (28.4%) in 55 shifts of atoms at interfaces or defects (with the right sign in 50 of the 51 of 0.3 eV or more), 0.33 eV (12.1%) in 16 shifts between layers (with the right sign in 16 of the 16 of 0.3 eV or more) and 0.42 eV (42% of a typical shift of 1 eV) in 38 lines counted from another element's or from a metal's Fermi level. Our marks are 25% with nine right signs in ten for each of the first two groups, and 0.5 eV for the third. By those, the first misses. Without GeO₂'s values, whose miss led us to change Ge's PAW file, the first group was 0.29 eV (26.6%) off, and the first misses. 49 more measured values have no calculated one. A measured peak's assignment to a bonding is itself often inferred, and some were measured on another shell, as Ga's and Ge's 3d. Of the shifts in the first two groups, O's 12 were 0.50 eV (32.1%) off; Si's 36 were 0.20 eV (10.8%) off. As a test of the frozen core, HSE06's shifts between gas molecules were set against all-electron ΔSCF in PySCF: P 2p was, on average over 2 shifts, 0.44 eV (8%) too large; O 1s was, on average over 15 shifts, 0.02 eV (1%) off; Si 2p was, on average over 5 shifts, 0.26 eV (12%) too large. In r²SCAN, a cell of twice the area moved six shifts in three clean stacks by up to 0.04 eV (4% of a shift of 1 eV), and a 4 × 4 mesh of k-points by up to 0.01. A shift between two layers includes this model's interface dipole. Its error can only be judged from the band offsets, which have the functional's own error too. Over this study's defects the size checks average 0.02, 0.03 and 0.07 eV at charges 0, ±1 and ±2 (about 9, 3 and 6% of the initial-state changes), though far-reaching forms have none. At ±3 and ±4, where few have one, the correction for the defect's images averages 0.4 eV (25%). No higher charge has one, so those are the least sure. ", "conventions": "A shift is positive where the binding energy is higher, and counts from a layer's mean line in the clean stack: O 1s from that of the amorphous SiO₂ and Si 2p from that of the Si₀.₇₅Ge₀.₂₅. A mean line is that of the layer's regular inner atoms, with their mean initial state and the mean screening of up to three of them. A shift's initial-state part is that of the core's Kohn–Sham level in the ground state, and its final-state part is the rest, which comes from how the hole is screened. Each binding energy is calculated as a difference from the same line in a gas, and put on an absolute scale by the measured P 2p₃/₂ at 136.87 eV in PH₃ (as given in Perry, J. Am. Chem. Soc., 97, 4899, 1975, on an old scale that is probably about 0.2 eV low), O 1s at 539.9 eV in H₂O (as given in Huang, J. Chem. Theory Comput., 20, 7990, 2024) and Si 2p at 107.3 eV in SiH₄ (as given in Ozaki, arXiv:1607.05544, 2016). A shift uses no measured value. The valence edge of Si₀.₇₅Ge₀.₂₅ is its bulk's, at the layer's middle in the clean stack, in each functional's own bands, and a crystal's includes spin–orbit coupling. Its distance from this cell's last filled level is our DFT code's, with r²SCAN's for PBEsol. A measurement from the Fermi level is higher by that level's height over the edge. An IAO charge is an atom's charge in our DFT code's intrinsic atomic orbitals, in HSE06, without the hole. Atoms keep their numbers in the clean stack. A depth counts from the plane that divides two layers, which an interface's own atoms can lie on either side of. Both interfaces are strained Si₀.₇₅Ge₀.₂₅(110) under SiO₂. Added atoms follow the last. A change is an atom's binding energy with the defect, less its own in the clean stack. Places in Å count from the defect's centre, with z across the layers.", "mean_lines_of_the_clean_stack": [{"line": "Si 2p", "layer": "Si₀.₇₅Ge₀.₂₅", "inner_atoms": 54, "of_which_a_hole_counts_in_the_mean": 1, "shift_eV": "the zero", "Si 2p binding energy from the valence edge of Si₀.₇₅Ge₀.₂₅, eV": {"HSE06": 99.41, "r²SCAN": 99.53, "PBEsol": 99.83}, "standard_deviation_of_their_initial_state_shifts_in_PBEsol_eV": 0.06, "slope_of_the_layer's_initial_state_shifts_along_z_in_PBEsol_eV_per_nm": 0.01, "part of the line that is screening by the other layers, in the continuum model, eV": 0.02}, {"line": "Si 2p", "layer": "amorphous SiO₂", "inner_atoms": 17, "of_which_a_hole_counts_in_the_mean": 3, "shift_eV": {"HSE06": 3.91, "r²SCAN": 4.02, "PBEsol": 3.64}, "Si 2p binding energy from the valence edge of Si₀.₇₅Ge₀.₂₅, eV": {"HSE06": 103.31, "r²SCAN": 103.55, "PBEsol": 103.47}, "standard_deviation_of_their_initial_state_shifts_in_PBEsol_eV": 0.13, "slope_of_the_layer's_initial_state_shifts_along_z_in_PBEsol_eV_per_nm": 0.03, "part of the line that is screening by the other layers, in the continuum model, eV": -0.26}, {"line": "O 1s", "layer": "amorphous SiO₂", "inner_atoms": 34, "of_which_a_hole_counts_in_the_mean": 3, "shift_eV": "the zero", "O 1s binding energy from the valence edge of Si₀.₇₅Ge₀.₂₅, eV": {"HSE06": 532.33, "r²SCAN": 532.63, "PBEsol": 532.78}, "standard_deviation_of_their_initial_state_shifts_in_PBEsol_eV": 0.12, "slope_of_the_layer's_initial_state_shifts_along_z_in_PBEsol_eV_per_nm": 0.03, "part of the line that is screening by the other layers, in the continuum model, eV": -0.22}], "the_same_atoms_in_the_clean_stack": [{"atom": "O228", "place": "1.8 Å into the amorphous SiO₂ from interface 1", "bonds_angstrom": {"Si154": 1.612, "Si122": 1.619}, "bond_angles_degrees": [148], "iao_charge": -0.91, "O 1s shift, eV": {"HSE06": -0.72, "r²SCAN": -0.71, "PBEsol": -0.71}, "parts_of_PBEsol's_shift_eV": {"initial_state": -0.08, "final_state": -0.63}}, {"atom": "Si113", "place": "0.9 Å into the Si₀.₇₅Ge₀.₂₅ from interface 1", "bonds_angstrom": {"Si122": 2.335, "Si117": 2.343, "Si118": 2.359, "Ge105": 2.432}, "iao_charge": -0.2, "Si 2p shift, eV": {"HSE06": -0.19, "r²SCAN": -0.2, "PBEsol": -0.2}, "parts_of_PBEsol's_shift_eV": {"initial_state": -0.35, "final_state": 0.15}}], "with_the_defect": [{"charge": "0", "net_spin_moment_mu_B": 0, "Fermi levels at which our DFT code's HSE06 has it lowest of the charges that stayed at the defect, in eV over the valence edge of Si₀.₇₅Ge₀.₂₅ where that layer comes nearest, in a gap of 0.9 eV": [0.0, 0.9], "place": "1.5 Å into the amorphous SiO₂ from interface 1", "new_bonds_angstrom": {"Si113–P232": 2.34, "O189–P232": 1.62, "O228–P232": 1.61}, "atoms_with_a_hole": [{"atom": "P232", "which": "added", "place": "1.5 Å into the amorphous SiO₂ from interface 1", "bonds_angstrom": {"O228": 1.611, "O189": 1.617, "Si113": 2.337}, "bond_angles_degrees": [104, 105, 107], "iao_charge": 0.93, "P 2p₃/₂ binding energy from the valence edge of Si₀.₇₅Ge₀.₂₅, eV": {"HSE06": 131.18, "r²SCAN": 131.34, "PBEsol": 131.39}}, {"atom": "O228", "which": "bonded to the added P", "place": "1.8 Å into the amorphous SiO₂ from interface 1", "bonds_angstrom": {"P232": 1.611, "Si154": 1.627}, "bond_angles_degrees": [152], "iao_charge": -0.87, "O 1s shift, eV": {"HSE06": -0.59, "r²SCAN": -0.57, "PBEsol": -0.57}, "parts_of_PBEsol's_shift_eV": {"initial_state": 0.42, "final_state": -0.99}, "change_eV": {"HSE06": 0.12, "r²SCAN": 0.14, "PBEsol": 0.15}, "parts_of_PBEsol's_change_eV": {"initial_state": 0.5, "final_state": -0.35}}, {"atom": "Si113", "which": "bonded to the added P", "place": "0.8 Å into the Si₀.₇₅Ge₀.₂₅ from interface 1", "bonds_angstrom": {"P232": 2.337, "Si117": 2.349, "Si118": 2.364, "Ge105": 2.451}, "iao_charge": -0.11, "Si 2p shift, eV": {"HSE06": -0.11, "r²SCAN": -0.12, "PBEsol": -0.13}, "parts_of_PBEsol's_shift_eV": {"initial_state": -0.23, "final_state": 0.1}, "change_eV": {"HSE06": 0.09, "r²SCAN": 0.08, "PBEsol": 0.07}, "parts_of_PBEsol's_change_eV": {"initial_state": 0.13, "final_state": -0.06}}], "near_atoms_angstrom": {"P232": [0.0, 0.0, 0.0], "O228": [0.97, 1.25, 0.31], "O189": [0.92, -1.29, 0.33], "Si113": [-0.32, 0.03, -2.31], "Si157": [1.79, -2.55, -0.22], "Si154": [1.64, 2.67, -0.08], "O202": [-1.83, -1.8, 2.35], "O193": [-2.48, 2.2, -1.08], "Si118": [-1.59, 2.02, -2.46], "Si117": [-1.49, -1.99, -2.57], "O205": [-2.42, -2.45, -1.29], "O226": [3.0, -1.95, -1.08], "O197": [0.72, 3.61, -1.02], "O186": [0.91, -3.54, -1.14], "O227": [3.0, 2.32, -0.9], "O163": [-2.58, 0.93, 3.01], "Si130": [-2.89, -0.67, 2.83]}, "PBEsol's initial-state changes of the near atoms' lines, with no hole, eV": {"O228 1s": 0.5, "O189 1s": 0.48, "Si113 2p": 0.13, "Si157 2p": 0.18, "Si154 2p": 0.2, "O202 1s": 0.0, "O193 1s": -0.01, "Si118 2p": 0.0, "Si117 2p": 0.01, "O205 1s": 0.0, "O226 1s": 0.07, "O197 1s": 0.07, "O186 1s": 0.07, "O227 1s": 0.07, "O163 1s": -0.01, "Si130 2p": 0.0}}], "agreement_of_the_functionals_on_the_changes": {"margin": 0.1, "all methods": {"on_each_atom's_sign": {"agree": 1, "disagree": 0, "too_close_to_tell": 1}, "on_each_pair's_order": {"agree": 0, "disagree": 0, "too_close_to_tell": 1}}, "r²SCAN against HSE06": {"on_each_atom's_sign": {"agree": 1, "disagree": 0, "too_close_to_tell": 1}, "on_each_pair's_order": {"agree": 0, "disagree": 0, "too_close_to_tell": 1}, "mean_difference": 0.005, "mean_absolute_difference_as_percent_of_the_mean_size": 14.3, "mean_absolute_difference_in_changes_between_atoms_as_percent_of_their_mean_size": null}, "PBEsol against HSE06": {"on_each_atom's_sign": {"agree": 1, "disagree": 0, "too_close_to_tell": 1}, "on_each_pair's_order": {"agree": 0, "disagree": 0, "too_close_to_tell": 1}, "mean_difference": 0.005, "mean_absolute_difference_as_percent_of_the_mean_size": 23.8, "mean_absolute_difference_in_changes_between_atoms_as_percent_of_their_mean_size": null}}, "median minutes for one hole on 32 CPUs, with each functional starting from the last one's orbitals": {"PBEsol": 4.0, "r²SCAN": 5.0, "HSE06": 22.9}, "run_times": ["single points of the ground state in VASP, in PBEsol, then r²SCAN, then HSE06, 2 runs (230 to 231 atoms): 1,774 to 2,427 s each on 32 vCPUs (AMD EPYC, Intel Xeon).", "single points with a core hole in VASP, in PBEsol, then r²SCAN, then HSE06, 12 runs (230 to 231 atoms): 1,481 to 2,469 s each on 32 vCPUs (AMD EPYC)."]}